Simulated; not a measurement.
{"formula": "V(BF4)2", "space_group": "C2/m", "property": "relaxed structure and formation energy", "method": {"name": "r²SCAN+U+rVV10 (U = 1 eV on V)", "program": "dft", "known_error": "On oxides and halides with a U in our tests, it missed measured formation enthalpies by 0.03 eV per atom and volumes by 2% on average; but in 131 F-rich crystals, r²SCAN+rVV10, mostly without a U, made every volume smaller than the measured one, by 6% on average. Its competing phases and elements may have used any of our builds. Put on one zero, their energies agreed within 0.13 meV per atom in nine of ten, but about one magnetic run in fifty ended in another state."}, "notes": ["A learned potential took the relaxation's first steps, and DFT finished it. No distortion of lower symmetry was looked for, except any that an order of spins or orbitals brings, so the crystal may be unstable against one.", "The hull is built from a list of measured and predicted phases of these elements, in the same method. Most of those were relaxed by a learned potential and then loosely by DFT, which in a few left the potential's cell as it was.", "The energies of the metals with a U, and of O₂, F₂ and Cl₂, each have a shift that is fitted to measured formation enthalpies.", "In our tests on fluorides of Cr and Co, the method favoured the metal's higher valence by about 0.2 eV per metal atom, which bears on the energy above the hull.", "A label such as F1 counts that element's sites, in the structure's order.", "The formation energy is relative to V's fitted energy, α-rhombohedral B and F₂'s fitted energy.", "In our tests on five chlorides and bromides, the gap in r²SCAN with a U was up to 1.5 eV too narrow. We have tested no fluoride, whose gap may be several eV too narrow.", "r²SCAN+U+rVV10 can choose the wrong magnetic order, or give one to a crystal that really has none."], "caution": "Some of these results are doubtful; see the notes after them.", "values": {"formation_energy_eV_per_atom": -3.001, "energy_above_hull_meV_per_atom": 37, "band_gap_eV": 3.75, "gap_is_direct": false, "least_direct_gap_eV": 3.8, "density_g_per_cm3": 2.96, "volume_Å3_per_atom": 11.46, "magnetic_order": "ferromagnetic", "kind_of_order_is_decided_in_this_method": false, "net_moment_μB_per_formula_unit": 3.0, "dimensions_of_bonding": 1, "is_polar": false, "nearest_neighbours_Å": {"B–F": 1.35, "V–F": 2.08}, "neighbours": {"V": "6 F (2 at 2.08 and 4 at 2.13 Å)", "B": "4 F (1 at 1.35, 1 at 1.42 and 2 at 1.43 Å)", "F1": "1 B at 1.42 Å and 1 V at 2.08 Å (B–F–V 149°)", "F2": "1 B at 1.35 Å", "F3": "1 B at 1.43 Å and 1 V at 2.13 Å (B–F–V 97°)"}, "lowest_mixture_of_other_formulas": [{"formula": "V(BF4)F", "space_group": "C2/c", "share_of_atoms": 0.636, "formation_energy_eV_per_atom": -3.001, "structure_is_from": "Alexandria"}, {"formula": "BF3", "space_group": "P2_1/c", "share_of_atoms": 0.364, "formation_energy_eV_per_atom": -2.993, "structure_is_from": "the Materials Project"}], "energy_above_that_mixture_meV_per_atom": -3}, "structure": {"cell": {"a": 9.36, "b": 5.703, "c": 4.84, "beta": 102.56}, "sites": [["V", "2a", 0, 0, 0], ["B", "4i", 0.1997, 0, 0.6707], ["F", "4i", 0.1616, 0, 0.3708], ["F", "4i", 0.3462, 0, 0.7625], ["F", "8j", 0.13, 0.1951, 0.7719]], "relaxed_in": "r²SCAN+U+rVV10 (U = 1 eV on V)", "before_relaxation": {"source": "a calculated one from the Alexandria database", "space_group": "C2/m", "cell": {"a": 9.769, "b": 5.961, "c": 4.94, "beta": 102.34}, "sites": [["V", "2a", 0, 0, 0], ["B", "4i", 0.195, 0, 0.6691], ["F", "4i", 0.1566, 0, 0.3722], ["F", "4i", 0.3367, 0, 0.7564], ["F", "8j", 0.1283, 0.1889, 0.7724]]}}, "notes_on_the_results": {"notes": ["Another state ties with parallel spins, which are shown by convention.", "The lowest orders that were compared lie within 1 meV per magnetic atom of each other, so in this method the crystal would order only below about 10 K, if at all, unless other pairs of spins couple more strongly.", "Through its 6 F, V shares edges with 2 B, and corners with 2 B. Through its 4 F, B shares an edge with 1 V, and a corner with 1 V.", "The strongest bonds, judged by their lengths, form chains, and the shortest contact between those is F–F at 2.81 Å.", "The crystal lies 37 meV per atom above another structure of this formula, one built by analogy with a form of HgB₂F₈, in space group C2/c. That structure has a formation energy of −3.038 eV per atom and 11.9 Å³ per atom, and is listed with 22 atoms in its primitive cell. On its own mesh of k-points, that structure's gap is 4.1 eV in r²SCAN+U+rVV10 (a full calculation may find another magnetic order, and a gap that differs by about 1 eV).", "The magnetic order is undecided, since the lowest states are too close to rank with confidence.", "Occupations of the d shells' natural orbitals, out of 1 for each spin, with U = 1 eV on V: V, majority 1.00 × 2, 0.99, 0.10, 0.09 and minority 0.09, 0.08, 0.03, 0.02 × 2.", "The band gap is indirect, from the zone-boundary point k = (1, 0, 0) to the zone-boundary point k = (0, 0, 0.5). Both edges of the gap belong to the majority spin. The least direct gap within one spin lies at a point near k = (0.32, 0, 0.25). Here k is in the reciprocal axes of the conventional cell."]}, "run_times": {"relaxation_and_ground_state": ["The learned potential PET-OMat, first guess at the structure, which DFT may not use (11 atoms): 9 s on 4 vCPUs (Intel Xeon).", "r²SCAN+U+rVV10 single point, 9 runs: from 10 s (11 atoms, 50 k-points, light settings) to 25 s (11 atoms, 60 k-points, spin-polarised) on 4 vCPUs (Intel Xeon), summing to 2.2 min.", "r²SCAN+U+rVV10 single point, 2 runs (22 atoms, spin-polarised, light settings): 4 s (32 k-points) and 8 s (30 k-points) on 16 vCPUs.", "r²SCAN+U+rVV10 relaxation, 4 runs (spin-polarised): from 4 s (11 atoms, 72 k-points, 2 steps) to 35 s (22 atoms, 168 k-points, 2 steps) on 16 vCPUs, summing to 55 s.", "r²SCAN+U+rVV10 single point with band energies, 2 runs (11 atoms, 336 k-points, spin-polarised): 16 s (bands at 55 k-points) and 25 s (bands at 150 k-points) on 16 vCPUs (Intel Xeon).", "Together these used 38 vCPU-minutes."]}}